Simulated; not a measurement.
{"material": "amorphous Si₇₄B₂₆ oxide", "nominal_atomic_percent": {"B": 9.06, "O": 65.16, "Si": 25.78}, "how_its_cells_were_made": "The learned potential PET-MAD-S 1.6 cooled 6 melts of about 100 atoms (starting temperature 4500 K) at 120 K/ps, with its pressure corrected to DFT's, to 45% of their starting temperature, and then to 300 K in a few ps. VASP, in r²SCAN+rVV10 without spin, then relaxed each glass's atoms and volume at 0 K. Springs kept the hot anions from pairing. So fast a quench leaves more disorder than a real glass has, and the composition may really crystallise or unmix.", "cell": "Number 2 of 6. One cell's values scatter about the glass's.", "atoms_in_the_cell": {"B": 8, "O": 64, "Si": 26}, "structure": {"method": "A learned potential's quench, last relaxed in r²SCAN+rVV10 by our DFT code.", "cubic_cell_side_angstrom": 11.035, "positions_angstrom": {"B": [[6.81, 3.2, 9.48], [7.05, 9.16, 7.96], [2.67, 2.73, 8.1], [10.33, 2.11, 0.58], [1.97, 4.88, 3.51], [6.65, 8.87, 4.46], [4.04, 4.9, 7.37], [10.52, 5.65, 3.14]], "O": [[10.49, 7.52, 6.94], [2.96, 3.4, 9.25], [7.72, 5.05, 3.88], [8.83, 5.49, 6.77], [3.25, 1.53, 7.91], [4.77, 0.44, 3.76], [9.77, 4.55, 2.43], [3.07, 5.08, 2.74], [2.68, 8.0, 7.41], [4.39, 2.86, 2.31], [4.2, 0.42, 1.27], [10.85, 1.16, 5.73], [9.32, 1.32, 1.02], [8.04, 5.17, 0.5], [7.51, 7.79, 4.57], [1.46, 10.35, 1.34], [4.94, 0.54, 9.89], [1.54, 10.21, 6.31], [5.5, 8.82, 3.71], [3.9, 7.95, 9.86], [10.0, 9.68, 5.62], [8.1, 8.55, 7.32], [1.79, 3.19, 7.15], [5.61, 9.43, 0.2], [10.37, 7.97, 10.0], [10.49, 5.6, 8.75], [0.57, 10.54, 3.83], [5.66, 3.78, 10.18], [10.22, 9.83, 8.16], [4.34, 5.41, 8.61], [6.71, 10.44, 7.65], [5.64, 5.13, 1.85], [9.72, 6.64, 3.58], [9.22, 2.84, 4.42], [3.61, 10.17, 8.15], [3.61, 4.66, 0.29], [1.53, 9.13, 9.38], [6.89, 10.04, 5.12], [2.0, 4.09, 4.61], [5.73, 1.33, 6.13], [7.69, 4.21, 8.83], [0.6, 1.74, 0.6], [1.66, 6.62, 9.63], [7.68, 2.88, 2.2], [6.31, 2.31, 8.43], [10.05, 3.37, 0.11], [2.42, 1.16, 2.97], [4.58, 3.73, 6.87], [7.58, 2.49, 10.48], [2.33, 0.52, 10.13], [0.8, 5.57, 3.19], [6.05, 6.86, 10.91], [0.38, 5.23, 6.25], [10.84, 10.65, 10.46], [4.03, 9.64, 5.67], [9.46, 3.01, 7.08], [7.06, 3.62, 6.29], [3.01, 5.43, 6.65], [6.74, 0.62, 1.01], [7.45, 7.01, 2.13], [10.68, 5.85, 0.33], [6.34, 8.44, 8.86], [2.98, 9.6, 3.29], [8.29, 0.91, 6.04]], "Si": [[7.77, 1.85, 0.87], [4.0, 1.31, 2.61], [5.46, 8.19, 10.19], [10.31, 5.95, 7.18], [1.11, 0.29, 0.1], [9.57, 4.75, 0.69], [1.84, 10.67, 2.86], [4.19, 4.4, 1.78], [5.87, 2.73, 6.96], [6.88, 0.17, 6.23], [5.41, 11.03, 0.31], [8.46, 3.72, 3.33], [9.46, 1.98, 5.83], [3.56, 0.45, 9.07], [6.74, 6.02, 1.04], [2.92, 9.52, 6.84], [9.64, 8.89, 6.97], [0.06, 6.51, 9.94], [8.05, 6.64, 3.58], [1.79, 4.47, 6.18], [10.98, 9.38, 9.49], [2.52, 7.88, 9.04], [4.19, 4.31, 9.85], [0.25, 10.66, 5.41], [8.23, 4.08, 7.33], [4.35, 9.92, 4.11]]}}, "density": {"method": "The volume that VASP's r²SCAN+rVV10 gave after the learned potential's quench.", "known_error": "It was 4% from the measured density (root mean square) in 45 oxide glasses and dense films.", "g_per_cm3": 2.27}, "thermal_conductivity": {"method": "Calculated by the harmonic theory of Allen and Feldman, in r²SCAN+rVV10 without spin, by our plane-wave PAW DFT code. That relaxed the cell's atoms again at its volume, to 0.003 eV/Å, and found its force constants by perturbation theory, at 500 eV and Γ. They were interpolated to 4×4×4 wavevectors, with the long-ranged forces of the Born charges. A mode's diffusivity sums its couplings to the others by the heat flux, and we gave that sum's delta function a Gaussian's standard deviation of 1.7 meV, which is four spacings of the lower half of the modes. The modes have Bose–Einstein statistics, and the structure is frozen at every temperature. Anharmonicity, the long free paths of sound waves, any electrons' heat and a film's interfaces are left out.", "known_error": "It usually reads low, and it failed its check on films. For about 55 bulk oxide glasses at room temperature, it gave a median 0.8 of the measured value, and 0.65 to 1.1 for eight in ten. About a quarter of those were measured as diffusivities, which we multiplied by our own heat capacities. For 19 oxide and nitride films the median was 0.8 too, but that range was 0.5 to 1.6, and it predicted the changes between one laboratory's films no better than assuming none. In–Zn and In–Ga–Zn oxides read 0.45 to 0.75, and no oxide of Hf or Zr could be checked. Other temperatures are nearly unchecked, and the cold values can be much lower still, as Si₃N₄'s was at 100 K.", "at_300_k_w_per_m_k": 0.875, "along_x_y_and_z_at_300_k_w_per_m_k": [0.984, 0.808, 0.833], "by_temperature_w_per_m_k": {"100 K": 0.416, "150 K": 0.59, "200 K": 0.714, "250 K": 0.805, "300 K": 0.875, "400 K": 0.973, "500 K": 1.04, "600 K": 1.08}}, "dielectric_response": {"method": "Perturbation theory in r²SCAN+rVV10 by our DFT code, on a shifted 2×2×2 mesh, with the ions' part from the harmonic modes at Γ. One soft mode can dominate that part in a cell.", "known_error": "These weren't themselves checked against measurements. In 356 oxide cells both constants were a median 2% above those of a method in VASP, whose static constant erred by about 25% against measured oxides. That one was 1.6 to 1.8 times too high for five of nine films with much La or Zr, and only 0.4 to 0.6 of the four highest measured constants, those of Nb₂O₅, SrTa₂O₆, LaLuO₃ and a bismuth borate.", "electronic_dielectric_constant": 2.22, "static_dielectric_constant": 4.02, "mean_born_charges_e": {"B": 2.29, "O": -1.6, "Si": 3.23}}, "run_times": ["r²SCAN+rVV10 relaxation, perturbation theory with a field and Allen–Feldman sums in our DFT code (98 atoms): 373 s on 16 vCPUs (AMD EPYC)."]}